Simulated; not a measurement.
{"formula": "MgV2O4", "space_group": "Pbcm", "property": "effective masses", "method": {"name": "r²SCAN+U without spin–orbit coupling or phonons, as the bare bands' conductivity masses, averaged over each edge's carriers at 300 K", "program": "The DFT code and BoltzTraP2 26.3.1"}, "notes": ["A carrier's mass is the harmonic mean over directions.", "The distance to the next band is the least at one k-point, among the states within 0.1 eV of the edge.", "The moments are held in their order, which a real crystal may have lost at 300 K. Another order, even of nearly the same energy, can halve or double a heavy mass.", "These masses can depend strongly on the U, and with the same U two codes differed by a quarter in one of our tests. Real carriers in such a crystal may hop as small polarons, which are left out.", "The remaining notes are on the crystal's structure and ground state.", "In our tests on oxides, the gap in r²SCAN with a U missed measured ones by 0.5 eV on average, and was about as often too wide as too narrow.", "r²SCAN+U can choose the wrong magnetic order, or give one to a crystal that really has none."], "caution": "Some of these results are doubtful; see the notes after them.", "structure": {"cell": {"a": 2.876, "b": 9.657, "c": 9.734}, "sites": [["Mg", "4d", 0.2236, 0.1338, 0.25], ["V", "8e", 0.2625, 0.6194, 0.5726], ["O", "4c", 0.2135, 0.25, 0], ["O", "4d", 0.2827, 0.7865, 0.25], ["O", "8e", 0.2614, 0.5238, 0.1147]], "relaxed_in": "r²SCAN+U (U = 1 eV on V)", "starting_structure": "a calculated one from the Materials Project"}, "values": {"electron_mass_mₑ": 6.4, "electron_masses_by_direction_mₑ": {"along c": 4.1, "along a": 7.6, "along b": 11}, "electron_density_of_states_mass_mₑ": 5.7, "effective_density_of_conduction_states_at_300_K_per_cm3": 3.4e+20, "distance_to_the_next_conduction_band_of_its_spin_eV": 0.0, "hole_mass_mₑ": 13, "hole_masses_by_direction_mₑ": {"along c": 11, "along b": 13, "along a": 17}, "hole_density_of_states_mass_mₑ": 17, "effective_density_of_valence_states_at_300_K_per_cm3": 1.8e+21, "distance_to_the_next_valence_band_of_its_spin_eV": 0.0}, "ground_state": {"method": "r²SCAN+U", "program": "dft", "energy_above_hull_meV_per_atom": 62, "magnetic_order": "antiferromagnetic"}, "notes_on_the_results": {"notes": ["The gap of these bands, 1.30 eV, is well under HSE06's, 2.69, but HSE06 can overstate the gaps of such compounds, so either may be the nearer.", "The magnetic cell is twice as large as the crystal's primitive cell. That folds the bands, so the next band can be the same one, brought from another wavevector.", "The remaining notes are on the crystal's structure and ground state.", "The crystal lies 62 meV per atom above another structure of this formula, one from the Materials Project in space group I4_1/a."], "on_the_method": {"known_error": "We have no test on magnets or on bands as narrow as its electrons' and holes', whose masses depend strongly on the functional and the U, and whose real carriers often hop as small polarons."}}, "run_times": {"this_property": ["r²SCAN+U single point with band energies, 8 runs (56 atoms, 72 k-points, spin-polarised): from 17 s (bands at 1 k-point) to 7.2 min (bands at 160 k-points) on 16 vCPUs, summing to 20 min.", "BoltzTraP2, band interpolation and Boltzmann transport (56 atoms, 48 bands, 323 irreducible k-points): 8 s on 4 vCPUs (Intel Xeon).", "Together these used 5.5 vCPU-hours."]}}